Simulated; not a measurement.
{"material": "amorphous Sb₂₂Te₇₈", "nominal_atomic_percent": {"Sb": 22.0, "Te": 78.0}, "how_its_cells_were_made": "A learned potential (a NEP) cooled 6 melts of about 100 atoms (starting temperature 1200 K) at 0.7 to 6.3 K/ps, under 0.3 GPa, and another, PET-MAD, annealed them. VASP, in r²SCAN+rVV10 without spin, then relaxed each glass's atoms and volume at 0 K. The melts were cooled under a load, which was chosen to bring six trial glasses near their measured densities. So fast a quench leaves more disorder than a real glass has, and the composition may really crystallise or unmix.", "cell": "Number 2 of 6. One cell's values scatter about the glass's.", "atoms_in_the_cell": {"Sb": 22, "Te": 78}, "structure": {"method": "A learned potential's quench, last relaxed in r²SCAN+rVV10 by our DFT code.", "cubic_cell_side_angstrom": 15.299, "positions_angstrom": {"Sb": [[10.65, 3.66, 12.87], [10.08, 12.73, 8.23], [2.82, 10.04, 8.98], [1.24, 10.75, 12.22], [11.26, 13.06, 0.51], [12.12, 6.99, 15.26], [4.27, 6.33, 4.53], [14.67, 12.72, 8.14], [3.89, 14.13, 12.86], [2.34, 8.93, 1.12], [8.84, 10.0, 14.58], [2.5, 0.28, 2.89], [5.07, 8.08, 11.47], [9.6, 0.52, 10.66], [13.97, 8.68, 9.28], [1.28, 12.54, 0.4], [3.02, 14.13, 7.11], [10.7, 5.94, 6.38], [12.95, 4.34, 9.5], [4.45, 3.71, 7.93], [1.77, 4.56, 1.29], [7.62, 12.48, 2.21]], "Te": [[1.27, 14.58, 13.67], [2.7, 6.06, 7.94], [0.91, 3.91, 10.65], [13.24, 0.08, 8.86], [12.71, 2.25, 11.53], [5.5, 15.14, 15.19], [1.64, 1.92, 7.47], [1.23, 10.67, 3.13], [9.85, 0.85, 13.73], [11.25, 9.68, 9.25], [13.79, 10.51, 2.73], [15.03, 4.03, 13.15], [4.72, 14.65, 4.31], [7.89, 5.64, 4.6], [7.87, 11.83, 5.53], [5.31, 7.78, 14.3], [13.82, 0.94, 0.77], [12.1, 4.12, 15.25], [4.11, 9.27, 3.53], [1.89, 2.69, 4.34], [8.7, 6.33, 1.53], [6.58, 9.16, 2.3], [7.87, 3.87, 0.61], [6.99, 4.9, 7.79], [9.92, 0.25, 7.53], [9.51, 8.45, 7.46], [1.74, 5.83, 14.07], [2.0, 13.23, 9.66], [4.01, 1.88, 1.06], [11.61, 14.21, 4.4], [0.19, 9.89, 7.25], [1.82, 8.14, 11.28], [9.01, 3.21, 3.89], [15.25, 10.12, 14.67], [10.23, 4.08, 8.71], [10.47, 0.5, 2.13], [4.71, 7.97, 8.05], [13.44, 6.47, 7.16], [7.35, 14.08, 10.56], [3.88, 11.08, 14.83], [13.27, 4.61, 3.39], [4.38, 5.51, 1.87], [10.47, 11.95, 3.24], [3.97, 11.45, 6.54], [4.15, 1.48, 11.74], [1.52, 6.4, 5.09], [8.25, 9.18, 4.64], [8.38, 13.0, 14.76], [12.33, 14.82, 13.66], [6.64, 1.9, 13.29], [7.32, 0.09, 6.52], [13.39, 8.64, 5.02], [4.51, 12.86, 1.8], [0.7, 13.59, 5.64], [4.88, 10.95, 10.87], [14.01, 13.55, 1.76], [11.59, 7.09, 3.58], [1.46, 1.16, 10.31], [5.93, 0.52, 8.96], [11.63, 10.46, 14.59], [6.36, 11.33, 7.89], [9.54, 7.03, 14.13], [7.94, 7.84, 10.99], [5.97, 4.85, 14.0], [12.2, 12.1, 6.49], [8.33, 10.46, 11.84], [14.0, 11.2, 10.94], [0.38, 6.75, 2.43], [4.67, 3.36, 5.13], [11.48, 3.18, 5.07], [13.41, 7.51, 12.8], [11.51, 6.26, 11.23], [7.81, 15.27, 2.79], [7.13, 4.75, 10.63], [11.3, 13.53, 10.72], [4.45, 5.11, 11.14], [14.45, 1.78, 3.41], [14.14, 2.16, 7.2]]}}, "density": {"method": "The volume that VASP's r²SCAN+rVV10 gave after the learned potential's quench.", "known_error": "It was about 4% under the measured density in 32 chalcogenide glasses and films.", "g_per_cm3": 5.86}, "thermal_conductivity": {"method": "Calculated by the harmonic theory of Allen and Feldman, in r²SCAN+rVV10 without spin, by our plane-wave PAW DFT code. That relaxed the cell's atoms again at its volume, to 0.003 eV/Å, and found its force constants by perturbation theory, at 300 eV and Γ. They were interpolated to 4×4×4 wavevectors. The long-ranged forces of the Born charges are left out in this cell, where the filled and empty levels at that k-point, which may be a defect's, lie within 0.5 eV, and the levels there are smeared by 0.05 eV. A mode's diffusivity sums its couplings to the others by the heat flux, and we gave that sum's delta function a Gaussian's standard deviation of 0.25 meV, which is four spacings of the lower half of the modes. The modes have Bose–Einstein statistics, and the structure is frozen at every temperature. Anharmonicity, the long free paths of sound waves, any electrons' heat and a film's interfaces are left out.", "known_error": "It usually reads low, and it failed its check on changes. For about 35 chalcogenide glasses and films at room temperature, it gave a median of about 0.75 of the measured value, and 0.6 to 1.15 for eight in ten. Most bulk selenides read about 0.7, as did Ge₂Sb₂Te₅, the best-measured film, while one laboratory's films and two Te-rich glasses mostly read high. It followed the changes among bulk Ge–Ga–Se glasses, but among like tellurides it did worse than assuming none. Other temperatures are unchecked, and many such glasses soften or crystallise below 600 K.", "cautions": ["Some of these results are doubtful; see the notes after them."], "at_300_k_w_per_m_k": 0.164, "along_x_y_and_z_at_300_k_w_per_m_k": [0.157, 0.155, 0.18], "by_temperature_w_per_m_k": {"100 K": 0.155, "150 K": 0.16, "200 K": 0.162, "250 K": 0.163, "300 K": 0.164, "400 K": 0.164, "500 K": 0.165, "600 K": 0.165}, "notes_on_the_results": {"cautions": ["In this cell, some interpolated modes away from Γ are imaginary, and are left out.", "In this cell, halving or doubling the Gaussian changes the value at 300 K by 10%.", "In this cell, halving or doubling the Gaussian changes the value at 100 K by 11%."]}}, "notes_on_the_results": {"remarks": ["3 of the 6 melts showed Bragg peaks at first, and ended amorphous only when cooled again, faster."]}, "run_times": ["r²SCAN+rVV10 relaxation, perturbation theory and Allen–Feldman sums in our DFT code (100 atoms): 3,709 s on 16 vCPUs (AMD EPYC)."]}